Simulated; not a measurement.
{"formula": "HgBeTe2", "space_group": "Cm", "property": "large polarons", "method": {"name": "r²SCAN+rVV10, by Fröhlich's model and Feynman's solution of it, from the band masses, the Born charges and the vibrations at Γ, with the response to a field in r²SCAN", "program": "dft", "known_error": "In our tests on six simple semiconductors and halides, the electrons' coupling lay within 20% of the value that follows from measurements in five (listed by Devreese, arXiv:cond-mat/0004497) and was half of it in CuCl (whose measured phonon we took from memory), and holes, edges of d or f bands and compounds of Pb, Bi or Po weren't tested."}, "notes": ["Spin–orbit coupling is left out. Where an edge is made of the levels of Hg or Te, other than s levels, it can change that carrier's mass severalfold, and the other values change with the mass.", "Masses are in electron masses, at the polar phonons' energy from each band edge, and α is the Fröhlich coupling. The model leaves out short-range forces, which can trap a carrier whatever its α.", "Here k is in the reciprocal vectors of the cell that is given.", "The remaining notes are on the crystal's structure and ground state.", "Without spin–orbit coupling, a narrow gap in r²SCAN+rVV10 of a compound of Sb, Te, Hg or Tl can be too wide as well as too narrow.", "With spin–orbit coupling a gap in r²SCAN+rVV10 is usually too narrow, so it needn't be nearer the real one than the gap without."], "caution": "Some of these results are doubtful; see the notes after them.", "values": {"electron_frohlich_coupling": null, "electron_polaron_binding_meV": null, "electron_polaron_mass_m_e": null, "hole_frohlich_coupling": null, "hole_polaron_binding_meV": null, "hole_polaron_mass_m_e": null, "mean_longitudinal_polar_phonon_meV": null}, "structure": {"cell": {"a": 14.12, "b": 4.239, "c": 7.535, "beta": 98.85}, "sites": [["Hg", "2a", 0, 0, 0], ["Hg", "2a", 0.2409, 0, 0.722], ["Be", "2a", 0.4896, 0, 0.47], ["Be", "2a", 0.7483, 0, 0.2392], ["Te", "2a", 0.2015, 0, 0.0754], ["Te", "2a", 0.4415, 0, 0.7651], ["Te", "2a", 0.6643, 0, 0.5006], ["Te", "2a", 0.9237, 0, 0.3214]], "relaxed_in": "r²SCAN+rVV10", "starting_structure": "a calculated one from the Alexandria database"}, "ground_state": {"method": "r²SCAN+rVV10", "program": "dft", "energy_above_hull_meV_per_atom": 35, "magnetic_order": "none"}, "notes_on_the_results": {"notes": ["A polar vibration is so soft that the coupling depends on small errors in the forces. The lowest polar one lies at 19 cm⁻¹, and its kinetic energy is 75% Hg and 25% Te. Adding (2.5 meV)² to the square of each vibration's energy changes the coupling by more than our limit of 8%.", "ε∞ is 9.54 and ε₀ is 14.5, and 1/ε∞ − 1/ε₀, as a mean over directions, is 0.0358. The longitudinal polar modes that screen most lie between 5 and 56 meV. One mean stands for them only roughly. Of all this, only ε∞ counts as a value.", "Electrons, at Γ: the conductivity mass is 0.13, and α uses ⟨√m⟩² = 0.13. Summed over the polar modes, α is 0.42, and with a mean phonon of 15 meV the length √(ħ/2mω) is 44.3 Å. The polaron is bound by 6.4 meV, and its mass is 0.14. Another valley at the zone-boundary point k = (0.5, 0.5, −0.5), 0.06 eV further from the gap, is left out. None of these numbers for the electrons counts as a value, since they rest on that soft vibration.", "Holes, at Γ: the conductivity mass is 0.24, and α uses ⟨√m⟩² = 0.36. Summed over the polar modes, α is 0.68, and with a mean phonon of 16 meV the length √(ħ/2mω) is 26.1 Å. The polaron is bound by 10.6 meV, and its mass is 0.29. With the band's anisotropy, the coupling is taken to add to the polaron's mass as α = 1.11 would in a round band. By direction and band, the masses run from about 0.093 to 2.7 or more, so one mass stands for them only roughly. None of these numbers for the holes counts as a value, since they rest on that soft vibration.", "The lowest vibration at Γ, at 19 cm⁻¹, is too near zero to tell whether the crystal would distort.", "With so narrow a calculated gap, ε∞ and a light band's mass can be far off, and the polarons' values with them."]}, "run_times": {"this_property": ["r²SCAN+rVV10 finite-difference Γ-point phonons with their ground state (8 atoms, 108 k-points): 3.4 min on 16 vCPUs (Intel Xeon).", "r²SCAN DFPT permittivity and Born charges with their ground state (8 atoms, 108 k-points, 288-point k-mesh for the density and further k-points of its own for the field's response): 2.4 min on 16 vCPUs (Intel Xeon).", "r²SCAN+rVV10 single point with band energies (8 atoms, 48 k-points, bands at 105 k-points): 16 s on 16 vCPUs (Intel Xeon).", "r²SCAN+rVV10 single point with band energies, 3 runs (8 atoms, 48 k-points): from 20 s (bands at 15 k-points) to 31 s (bands at 27 k-points) on 4 vCPUs (Intel Xeon), summing to 76 s.", "Together these used 1.7 vCPU-hours."]}}